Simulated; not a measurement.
{"formula": "SnCl4·8H2O", "space_group": "C2/c", "property": "orbital make-up of the electronic states", "method": {"name": "r²SCAN+rVV10, with Löwdin's projections of the states", "program": "our DFT code", "known_error": "In our tests on 61 crystals, our DFT code and VASP agreed within 0.05 eV on a centre and 1 point on a share nine times in ten, but another choice of orbitals often changes a share by 10 to 60% of itself, and typically moves a centre by 0.1 eV, or by 0.3 for an early metal's d and 0.7 for a metal's p."}, "notes": ["Our DFT code projects the states on free atoms' orbitals, made orthogonal by Löwdin's method, and our own script averages over energy, so counts and shares are approximate.", "A shell's centre is the mean energy of the middle 80% of its filled states, over all its element's atoms, and its marks are the means around their 10% and 90% points. Its count includes its share of the bonds, so a formally empty shell has one too.", "What a shell has below the lowest energy that is counted, as in the 2s bands of N, O and F, is left out, so its count can be short.", "Energies are from the valence-band top, and states are counted down to −12 eV, or −17 for Sn 5s. A shell may have gaps between its marks, so its centre is a mean and needn't be a level. Weight in a distant band can pull a mark far out, and the centre too.", "The shares of the highest filled and the lowest empty state are means over any states that are degenerate with them. Those within 0.3 eV can differ, since a flatter band nearby can outweigh that state.", "The rest of the states lies in shells that aren't named, such as most elements' outer s, or in no orbital, as between the atoms.", "These states are calculated without spin–orbit coupling, which would split Sn 5p.", "The remaining notes are on the crystal's structure and ground state.", "In a crystal of molecules, the gap in r²SCAN+rVV10 was typically 35 to 45% narrower than by G₀W₀ in our tests."], "structure": {"cell": {"a": 15.403, "b": 7.899, "c": 12.251, "beta": 120.65}, "sites": [["Sn", "4e", 0, 0.1258, 0.25], ["O", "8f", 0.0033, 0.0635, 0.6311], ["O", "8f", 0.1114, 0.3249, 0.9169], ["O", "8f", 0.173, 0.1145, 0.645], ["O", "8f", 0.2497, 0.3055, 0.8484], ["H", "8f", 0.0378, 0.169, 0.8828], ["H", "8f", 0.0681, 0.0886, 0.632], ["H", "8f", 0.0805, 0.436, 0.9041], ["H", "8f", 0.1579, 0.3277, 0.8831], ["H", "8f", 0.174, 0.1677, 0.5744], ["H", "8f", 0.2103, 0.1901, 0.7201], ["H", "8f", 0.1964, 0.2516, 0.0764], ["H", "8f", 0.2228, 0.0831, 0.1552], ["Cl", "8f", 0.0147, 0.3358, 0.116], ["Cl", "8f", 0.1805, 0.0963, 0.3822]], "relaxed_in": "r²SCAN+rVV10", "starting_structure": "a measured one from the Crystallography Open Database"}, "values": {"filled_shells": {"Sn 5s": {"electrons_per_atom": 0.9, "centre_eV": -7.61, "lower_mark_eV": -14.0, "upper_mark_eV": -4.0}, "Sn 5p": {"electrons_per_atom": 1.1, "centre_eV": -3.27, "lower_mark_eV": -5.4, "upper_mark_eV": -1.7}, "O 2p": {"electrons_per_atom": 5.0, "centre_eV": -3.48, "lower_mark_eV": -7.1, "upper_mark_eV": -0.8}, "H 1s": {"electrons_per_atom": 0.4, "centre_eV": -6.47, "lower_mark_eV": -7.5, "upper_mark_eV": -3.4}, "Cl 3p": {"electrons_per_atom": 5.5, "centre_eV": -0.93, "lower_mark_eV": -2.9, "upper_mark_eV": -0.2}}, "shares_within_0.3_eV_of_the_valence_band_top_percent": {"Cl 3p": 89, "O 2p": 10, "the rest": 1}, "shares_within_0.3_eV_of_the_conduction_band_bottom_percent": {"Sn 5s": 44, "Cl 3p": 36, "O 2p": 6, "H 1s": 2, "Sn 5p": 1, "the rest": 10}, "shares_of_the_highest_filled_state_percent": {"Cl 3p": 86, "O 2p": 14, "the rest": 1}, "shares_of_the_lowest_empty_state_percent": {"Sn 5s": 42, "Cl 3p": 32, "H 1s": 7, "O 2p": 5, "Sn 5p": 1, "the rest": 13}}, "ground_state": {"method": "r²SCAN+rVV10", "program": "our DFT code", "energy_above_hull_meV_per_atom": 0, "magnetic_order": "none"}, "notes_on_the_results": {"notes": ["The remaining notes are on the crystal's structure and ground state.", "Its volume ends 7% smaller than in the measured structure from which it began. The calculation leaves out thermal and zero-point expansion."]}, "run_times": {"this_property": ["Our DFT code, r²SCAN+rVV10 single point with density of states (58 atoms, 4×4×4 k-mesh, 8×8×8 k-mesh for the density of states): 85 s on 16 vCPUs (AMD EPYC)."]}}